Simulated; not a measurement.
{"material": "amorphous SiO₂/largely crystalline HfO₂ with an oxide layer of 75% Mg and 25% La", "family": "dipole layers between amorphous silica and largely crystalline hafnia", "design": {"dopant": "La", "codopant": "Mg", "share": 75}, "added_cations_1e14_per_cm2": {"La": 1.81, "Mg": 5.44}, "method": "Learned potentials made this structure. NEP89 quenched the two films, and PET-MAD relaxed them, and then, with every mass set to 25 u, melted the middle of the stack at 5000 K, held it at 3200 K for 4.5 ps, cooled it to 1400 K in 9 ps and then to 100 K, and relaxed it. r²SCAN at 500 eV (PAW, Γ point, dipole correction) then relaxed it for up to 12 steps, towards 0.12 eV/Å. Atoms tagged 0 stayed where the potentials put them, and those tagged 2 moved as one body. The undoped stacks' and crystalline oxides' values were calculated beforehand in the DFT code, with the same PAW files. A threshold shift is the vacuum step of a blank, which is the same stack with a layer of HfO₂, less this stack's.", "check_against_measurements": "This method missed its check: for six elements, differences between mean shifts were 0.32 V off, where 0.25 was allowed and predicting no change gives 0.44. That supports a large change's direction, and not its size. The other quantities are unchecked.", "limits": "There is no silicon channel, gate metal or fixed charge, and the layer was put at the interface by hand. The potentials have no explicit long-range electrostatics. PET-MAD's energies favour large dipoles more than r²SCAN's do, so it probably exaggerates differences between layers. The slab's free faces can set its gap. The melt's height is fixed by an assumed volume for each oxide, which the added thickness mostly repeats.", "note": "This is one small glass. Its step scatters from glass to glass by 0.6 to 1.2 V, depending on the layer, so only the mean of many is a prediction. A state's shares are as the DFT code divides it among the atoms, and another division would give other shares.", "zero_of_the_shifts": "The blank only adds HfO₂ to HfO₂, which should shift nothing, yet its vacuum step lies 0.26 ± 0.05 V from that of the stack with no layer, for an unknown cause. So the zero of these shifts is unsure by about that much, and those from the blank were mostly more negative than the measured ones.", "threshold_shift_of_all_cells_V": {"mean": -0.414, "standard_error": 0.083, "cells": 127, "mean_from_the_stack_with_no_layer": -0.152}, "r2SCAN": {"vacuum_step_hafnia_less_silica_eV": 0.117, "slab_gap_eV": 3.727, "highest_filled_state_shares": {"O": 0.94, "Si": 0.0, "Hf": 0.03, "Mg": 0.0, "La": 0.02}, "lowest_empty_state_shares": {"O": 0.67, "Si": 0.26, "Hf": 0.0, "Mg": 0.06, "La": 0.01}, "threshold_shift_V": -2.04, "largest_force_left_eV_per_angstrom": 0.118, "dopants": {"La": {"effective_coordination_number": 4.75, "oxygen_bond_angstrom": 2.391, "share_of_its_oxygens_on_Si": 0.42, "share_of_its_oxygens_on_Hf": 0.67}, "Mg": {"effective_coordination_number": 4.25, "oxygen_bond_angstrom": 2.035, "share_of_its_oxygens_on_Si": 0.59, "share_of_its_oxygens_on_Hf": 0.41}}, "Si_O_Si_bridges": 42, "oxygens_on_one_Si": 12, "O_O_bonds": 0}, "structure_from_the_learned_potentials": {"cell_angstrom": [10.5, 10.5, 28.0], "elements": "O O O O O Si O Si O O O O Si O Si O Si O Si O O O O Si O Si Si Si O Si O O O Si O Si Si O Si Si O O Si O O Si O Si O O O O O O O Si Si O O O O Si O O O O O O Si O O Si O O O O Hf O Hf Hf Hf Hf O O O O O O O Hf O O O O O O Hf O Hf Hf O O O O O O Hf O O O O Hf O Hf O O O Hf O Hf O O O O Hf O O O O O Hf Hf Hf O O Hf Hf O O Hf O Hf Hf Hf Mg La Mg O O Mg O O O Mg O Mg La O O Mg O", "tags": "11101000101010011001111111101001000111111101001000110011101000000100001011211122222121222121112122121111212211212121222222112212221211111211211211111111111111111", "positions_angstrom": [[3.909, 2.007, 9.952], [2.532, 7.451, 9.479], [4.332, 3.243, 13.102], [7.817, 4.798, 7.851], [9.088, 2.945, 11.608], [1.522, 1.25, 6.1], [5.402, 3.393, 7.594], [4.64, 0.647, 6.231], [8.112, 7.725, 12.395], [2.52, 8.545, 5.28], [4.008, 4.973, 9.611], [1.077, 5.396, 6.581], [4.359, 0.576, 9.31], [9.558, 6.74, 7.812], [8.636, 4.002, 6.695], [9.598, 0.857, 9.144], [1.202, 5.808, 12.361], [3.071, 0.876, 5.986], [10.462, 2.067, 8.454], [3.062, 9.27, 11.846], [1.48, 5.679, 13.928], [8.127, 6.757, 10.024], [5.651, 8.816, 12.67], [10.146, 3.796, 10.77], [0.841, 0.154, 11.008], [9.132, 7.51, 11.197], [7.872, 1.833, 11.812], [1.106, 8.886, 5.998], [5.728, 5.087, 11.993], [4.436, 5.568, 5.599], [0.708, 10.421, 5.537], [0.616, 2.81, 9.788], [4.964, 9.688, 5.598], [10.241, 6.297, 6.393], [1.336, 2.779, 5.495], [4.632, 9.017, 11.481], [3.495, 6.449, 10.326], [8.648, 0.401, 11.529], [7.145, 2.56, 14.703], [9.783, 10.417, 10.491], [2.621, 6.014, 11.588], [9.584, 4.812, 9.681], [2.011, 4.146, 6.127], [9.624, 8.826, 10.352], [1.316, 8.785, 7.624], [4.153, 4.334, 8.079], [2.412, 1.207, 12.575], [5.995, 3.208, 6.07], [0.04, 7.7, 5.615], [4.352, 5.691, 7.22], [0.715, 4.293, 11.863], [0.925, 9.491, 13.44], [7.597, 3.036, 5.964], [9.241, 5.176, 5.725], [2.928, 10.236, 9.153], [1.817, 10.213, 12.352], [5.301, 4.532, 13.477], [9.753, 3.099, 7.436], [5.144, 10.102, 10.355], [5.626, 4.54, 5.205], [3.855, 8.33, 7.519], [4.02, 8.399, 5.889], [4.667, 7.1, 5.153], [5.421, 1.825, 5.466], [1.115, 1.322, 7.645], [0.155, 2.921, 17.317], [2.792, 3.655, 7.48], [5.012, 0.698, 7.816], [2.661, 8.774, 8.541], [3.067, 4.83, 5.085], [6.691, 3.992, 14.154], [8.626, 5.834, 8.781], [4.019, 0.867, 17.419], [5.764, 0.438, 19.274], [2.24, 2.096, 22.914], [8.448, 2.788, 15.621], [3.925, 9.751, 18.74], [5.895, 8.446, 18.611], [7.49, 8.494, 22.487], [2.238, 5.908, 21.392], [0.489, 8.495, 22.489], [0.49, 3.244, 22.489], [7.49, 7.021, 21.099], [9.254, 0.412, 19.238], [0.489, 9.746, 20.904], [9.448, 0.494, 15.317], [0.49, 1.772, 21.099], [5.741, 7.349, 22.913], [0.49, 4.495, 20.906], [5.602, 7.167, 17.072], [9.237, 9.788, 22.86], [7.461, 0.204, 17.216], [2.265, 5.773, 19.289], [6.369, 8.206, 15.684], [9.238, 2.096, 22.913], [7.791, 2.707, 18.185], [3.99, 8.494, 22.49], [7.488, 1.771, 21.099], [5.923, 1.637, 17.54], [5.739, 5.907, 21.391], [9.248, 5.364, 19.154], [2.458, 3.256, 15.639], [5.691, 5.696, 19.294], [0.724, 5.805, 17.059], [2.239, 7.347, 22.915], [0.872, 8.422, 16.985], [5.738, 0.658, 21.388], [9.239, 7.347, 22.914], [2.475, 3.248, 18.548], [2.199, 8.45, 19.213], [3.987, 4.494, 20.908], [2.248, 7.101, 17.732], [7.489, 9.745, 20.903], [0.51, 9.823, 15.417], [3.987, 9.744, 20.906], [5.426, 3.482, 18.029], [2.237, 9.789, 22.863], [2.239, 0.659, 21.389], [0.49, 7.022, 21.1], [9.239, 0.659, 21.388], [5.739, 2.098, 22.914], [5.739, 4.539, 22.865], [7.535, 1.612, 13.402], [9.191, 8.377, 18.489], [7.489, 3.243, 22.489], [3.99, 1.772, 21.1], [4.664, 5.645, 14.415], [3.989, 7.02, 21.103], [7.487, 4.494, 20.906], [2.236, 4.538, 22.866], [7.431, 4.644, 18.726], [9.24, 5.908, 21.39], [7.578, 9.531, 18.841], [9.145, 5.656, 15.332], [7.415, 6.162, 17.336], [2.084, 1.805, 17.173], [3.926, 4.539, 18.796], [9.239, 4.537, 22.862], [2.201, 0.444, 19.192], [0.479, 9.557, 18.822], [5.74, 9.789, 22.862], [9.165, 1.515, 17.167], [9.429, 6.908, 16.769], [3.989, 3.243, 22.49], [6.308, 6.951, 12.094], [10.469, 4.056, 15.144], [5.072, 3.266, 11.171], [6.639, 2.219, 10.934], [9.398, 8.364, 15.394], [2.117, 1.828, 10.74], [3.8, 8.37, 17.216], [4.726, 7.45, 10.769], [2.094, 0.667, 15.389], [0.611, 4.44, 18.762], [10.5, 6.742, 11.713], [3.168, 1.992, 14.24], [7.626, 9.404, 14.32], [3.802, 5.795, 17.086], [5.973, 1.779, 15.501], [3.05, 5.1, 15.242], [0.467, 0.402, 17.32]]}, "structure_after_r2SCAN": {"cell_angstrom": [10.5, 10.5, 28.0], "elements": "O O O O O Si O Si O O O O Si O Si O Si O Si O O O O Si O Si Si Si O Si O O O Si O Si Si O Si Si O O Si O O Si O Si O O O O O O O Si Si O O O O Si O O O O O O Si O O Si O O O O Hf O Hf Hf Hf Hf O O O O O O O Hf O O O O O O Hf O Hf Hf O O O O O O Hf O O O O Hf O Hf O O O Hf O Hf O O O O Hf O O O O O Hf Hf Hf O O Hf Hf O O Hf O Hf Hf Hf Mg La Mg O O Mg O O O Mg O Mg La O O Mg O", "tags": "11101000101010011001111111101001000111111101001000110011101000000100001011211122222121222121112122121111212211212121222222112212221211111211211211111111111111111", "positions_angstrom": [[3.874, 2.05, 9.866], [2.517, 7.432, 9.436], [4.204, 3.313, 12.854], [7.817, 4.798, 7.851], [9.038, 2.977, 11.558], [1.522, 1.25, 6.1], [5.402, 3.393, 7.594], [4.64, 0.647, 6.231], [8.024, 7.804, 12.317], [2.52, 8.545, 5.28], [3.984, 4.976, 9.589], [1.077, 5.396, 6.581], [4.34, 0.604, 9.292], [9.558, 6.74, 7.812], [8.636, 4.002, 6.695], [9.544, 0.88, 9.076], [1.128, 5.898, 12.276], [3.071, 0.876, 5.986], [10.462, 2.067, 8.454], [2.98, 9.235, 11.72], [1.386, 5.838, 13.84], [8.077, 6.762, 9.978], [5.54, 8.863, 12.649], [10.119, 3.817, 10.748], [0.784, 0.199, 10.904], [9.046, 7.562, 11.134], [7.792, 1.882, 11.628], [1.106, 8.886, 5.998], [5.631, 5.164, 11.765], [4.436, 5.568, 5.599], [0.708, 10.421, 5.537], [0.597, 2.824, 9.783], [4.964, 9.688, 5.598], [10.241, 6.297, 6.393], [1.336, 2.779, 5.495], [4.567, 9.038, 11.426], [3.49, 6.456, 10.304], [8.568, 0.443, 11.429], [6.936, 2.682, 14.455], [9.724, 10.441, 10.421], [2.562, 6.022, 11.524], [9.604, 4.833, 9.649], [2.011, 4.146, 6.127], [9.543, 8.86, 10.264], [1.316, 8.785, 7.624], [4.153, 4.334, 8.079], [2.42, 1.163, 12.47], [5.995, 3.208, 6.07], [0.04, 7.7, 5.615], [4.352, 5.691, 7.22], [0.647, 4.347, 11.862], [0.821, 9.466, 13.25], [7.597, 3.036, 5.964], [9.241, 5.176, 5.725], [2.925, 10.246, 9.119], [1.761, 10.206, 12.226], [5.135, 4.619, 13.228], [9.753, 3.099, 7.436], [5.12, 10.153, 10.352], [5.626, 4.54, 5.205], [3.855, 8.33, 7.519], [4.02, 8.399, 5.889], [4.667, 7.1, 5.153], [5.421, 1.825, 5.466], [1.115, 1.322, 7.645], [-0.043, 3.007, 17.048], [2.792, 3.655, 7.48], [5.012, 0.698, 7.816], [2.661, 8.774, 8.541], [3.067, 4.83, 5.085], [6.523, 4.127, 13.926], [8.626, 5.834, 8.781], [3.829, 0.962, 17.122], [5.565, 0.572, 18.954], [2.014, 2.23, 22.591], [8.238, 2.88, 15.366], [3.719, 9.846, 18.433], [5.662, 8.576, 18.367], [7.264, 8.627, 22.164], [2.013, 6.041, 21.069], [0.264, 8.628, 22.167], [0.264, 3.377, 22.166], [7.264, 7.154, 20.776], [9.012, 0.531, 18.912], [0.263, 9.879, 20.582], [9.298, 0.63, 15.004], [0.265, 1.906, 20.777], [5.515, 7.482, 22.59], [0.264, 4.629, 20.584], [5.385, 7.245, 16.871], [9.012, 9.921, 22.538], [7.242, 0.312, 16.861], [2.052, 5.886, 18.973], [6.187, 8.284, 15.509], [9.013, 2.23, 22.59], [7.57, 2.801, 17.902], [3.765, 8.627, 22.168], [7.263, 1.905, 20.776], [5.711, 1.762, 17.254], [5.513, 6.041, 21.068], [9.021, 5.479, 18.818], [2.329, 3.331, 15.408], [5.464, 5.838, 18.952], [0.483, 5.893, 16.791], [2.014, 7.481, 22.593], [0.667, 8.514, 16.714], [5.513, 0.792, 21.066], [9.014, 7.48, 22.592], [2.268, 3.342, 18.285], [1.99, 8.558, 18.913], [3.762, 4.627, 20.585], [2.032, 7.203, 17.43], [7.263, 9.878, 20.58], [0.315, 9.908, 15.177], [3.762, 9.877, 20.583], [5.216, 3.608, 17.716], [2.011, 9.922, 22.541], [2.013, 0.792, 21.067], [0.264, 7.155, 20.777], [9.014, 0.792, 21.065], [5.514, 2.231, 22.591], [5.513, 4.673, 22.543], [7.29, 1.707, 13.168], [8.953, 8.492, 18.19], [7.264, 3.377, 22.167], [3.764, 1.905, 20.778], [4.496, 5.779, 14.101], [3.763, 7.154, 20.78], [7.262, 4.628, 20.583], [2.011, 4.672, 22.543], [7.206, 4.738, 18.429], [9.014, 6.042, 21.068], [7.357, 9.654, 18.528], [8.97, 5.742, 15.01], [7.204, 6.224, 17.023], [1.872, 1.854, 16.958], [3.701, 4.642, 18.494], [9.013, 4.67, 22.54], [1.981, 0.562, 18.856], [0.247, 9.63, 18.53], [5.514, 9.923, 22.54], [8.96, 1.613, 16.894], [9.185, 6.958, 16.485], [3.764, 3.377, 22.168], [6.23, 7.004, 12.162], [10.342, 4.15, 14.915], [5.069, 3.328, 10.983], [6.648, 2.306, 10.644], [9.187, 8.489, 15.176], [2.12, 1.895, 10.717], [3.592, 8.464, 16.927], [4.701, 7.492, 10.708], [1.912, 0.738, 15.176], [0.391, 4.554, 18.469], [10.43, 6.8, 11.609], [3.127, 2.031, 14.115], [7.427, 9.59, 14.22], [3.596, 5.891, 16.792], [5.71, 1.925, 15.2], [2.937, 5.168, 15.01], [0.232, 0.482, 17.05]]}, "run_times": ["melt and quench of 2 cells with the learned potential PET-MAD, 64 runs (161 atoms): 1,964 to 5,217 s each on 4 vCPUs (AMD EPYC, Intel Xeon).", "r²SCAN relaxation, 127 runs (161 atoms): 102 to 968 s each on 16 vCPUs (AMD EPYC, Intel Xeon).", "HSE06 single point, 4 runs (161 atoms): 380 to 702 s each on 16 vCPUs (AMD EPYC, Intel Xeon)."]}